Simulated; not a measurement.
{"material": "amorphous Ge₀.₇Al₀.₃O₁.₈₅ on GaN", "family": "amorphous insulators on GaN and silicon carbide", "design": {"channel": "GaN", "host": "Ge", "guest": "Al", "share": 0.3, "nitrogen": 0}, "what": "one periodic stack of amorphous Ge₀.₇Al₀.₃O₁.₈₅ and GaN(0001), with two interfaces", "formula": "Al12Ga120Ge28H18N120O83", "method": "Quenched from the melt with the learned potential PET-MAD, and partly relaxed in r²SCAN with the channel's inner planes held. The barriers use this stack's line-up, HSE06 edges for the channel, and dielectric-dependent PBE0 edges for the vibrating glass. The channel is two mirrored halves, whose backs are capped with hydrogen and face each other across a gap.", "check_against_measurements": {"summary": "Barriers for holes were compared with 18 photoemission values from three groups, mostly of simple oxides on GaN. A change of insulator within one group's values was 0.63 eV off, against 1.03 eV for predicting no change, but among the metal oxides alone it was hardly better than predicting no change. Barriers for electrons failed the same check (1.6 eV off, no better than no change), and oxynitrides, the interface's own dipole and the other properties are unchecked.", "properties": {"barrier for holes": {"bar": "missed, with an error in a change of 0.63 eV, where 0.5 was allowed and predicting no change gives 1.03", "least_change_taken_as_resolved": "0.65 eV"}}, "failed": {"barrier for electrons": "an error in a change of 1.63 eV, against a bar of 0.50 and 1.60 for predicting no change"}}, "known_limit": "Against 12 measured cases on GaN and SiC, ten of this method's conduction edges were within about 0.8 eV, as often high as low. MgO's was about 3 eV too low, and that of an oxide of Al and Ti 1.5 eV too high. So a change in the barrier for electrons between insulators was no better than predicting none.", "caveats": ["By our own rule, a cell is partly crystallised if its cations' strongest Bragg peak is over half a perfect crystal's. Glassy ones have 0.15 to 0.4 of it, and some lie between.", "The hybrid's gaps of these glasses can miss those of real films by about 2 eV either way. Silica's is 9.9 eV against a measured 8.9 (Afanas'ev and Stesmans, 2000), and MgO's barriers on GaN are 2.3 eV for holes and 0.1 for electrons, against a measured 1.2 and 2.8 (Supardan and colleagues, 2019)."], "quench_ps": 14.4, "partly_crystallised": false, "strongest_bragg_peak_of_the_cations": 0.177, "barriers_ev": {"electrons": 1.409, "holes": 2.195}, "r2scan_gap_at_one_k_point_ev": 2.33, "largest_force_left_ev_angstrom": 0.095, "structure_from_learned_potential": {"lattice_angstrom": [[9.567, 5.524, 0.0], [-9.567, 5.524, 0.0], [0.0, 0.0, 45.251]], "sites_fractional": [["Ga", 0.9988, 0.5032, 0.6211], ["Ga", 0.1741, 0.8356, 0.6222], ["Ga", 0.9987, 0.9986, 0.6182], ["Ga", 0.1704, 0.3298, 0.624], ["Ga", 0.3336, 0.6653, 0.6191], ["Ga", 0.325, 0.1735, 0.6185], ["Ga", 0.5, 0.4992, 0.6198], ["Ga", 0.6675, 0.8333, 0.6187], ["Ga", 0.5034, 0.0044, 0.6179], ["Ga", 0.6732, 0.327, 0.6214], ["Ga", 0.8291, 0.6641, 0.6204], ["Ga", 0.834, 0.1606, 0.6156], ["N", 0.1674, 0.6666, 0.6063], ["N", 0.3341, 0.0072, 0.6064], ["N", 0.1574, 0.1641, 0.6028], ["N", 0.3324, 0.4968, 0.6065], ["N", 0.5005, 0.8329, 0.6054], ["N", 0.5056, 0.3335, 0.6078], ["N", 0.665, 0.6655, 0.6054], ["N", 0.8312, 0.9928, 0.6032], ["N", 0.6688, 0.1649, 0.6037], ["N", 0.8322, 0.4993, 0.6063], ["N", 0.0023, 0.8287, 0.6077], ["N", 0.0026, 0.3349, 0.608], ["Ga", 0.1665, 0.6668, 0.5631], ["Ga", 0.3326, 0.0009, 0.563], ["Ga", 0.1653, 0.1669, 0.5614], ["Ga", 0.3324, 0.4986, 0.5632], ["Ga", 0.5004, 0.8331, 0.5624], ["Ga", 0.5015, 0.3335, 0.5635], ["Ga", 0.6666, 0.6665, 0.5625], ["Ga", 0.8332, 0.9986, 0.5613], ["Ga", 0.6666, 0.1668, 0.5616], ["Ga", 0.8332, 0.4997, 0.5632], ["Ga", 0.0007, 0.8325, 0.5636], ["Ga", 0.0022, 0.3346, 0.5637], ["N", 0.0, 0.5, 0.5485], ["N", 0.1667, 0.8333, 0.5485], ["N", 0.0, 0.0, 0.5485], ["N", 0.1667, 0.3333, 0.5485], ["N", 0.3333, 0.6667, 0.5485], ["N", 0.3333, 0.1667, 0.5485], ["N", 0.5, 0.5, 0.5485], ["N", 0.6667, 0.8333, 0.5485], ["N", 0.5, 0.0, 0.5485], ["N", 0.6667, 0.3333, 0.5485], ["N", 0.8333, 0.6667, 0.5485], ["N", 0.8333, 0.1667, 0.5485], ["Ga", 0.0, 0.5, 0.5053], ["Ga", 0.1667, 0.8333, 0.5053], ["Ga", 0.0, 0.0, 0.5053], ["Ga", 0.1667, 0.3333, 0.5053], ["Ga", 0.3333, 0.6667, 0.5053], ["Ga", 0.3333, 0.1667, 0.5053], ["Ga", 0.5, 0.5, 0.5053], ["Ga", 0.6667, 0.8333, 0.5053], ["Ga", 0.5, 0.0, 0.5053], ["Ga", 0.6667, 0.3333, 0.5053], ["Ga", 0.8333, 0.6667, 0.5053], ["Ga", 0.8333, 0.1667, 0.5053], ["N", 0.1667, 0.6667, 0.4911], ["N", 0.3333, 1.0, 0.4911], ["N", 0.1667, 0.1667, 0.4911], ["N", 0.3333, 0.5, 0.4911], ["N", 0.5, 0.8333, 0.4911], ["N", 0.5, 0.3333, 0.4911], ["N", 0.6667, 0.6667, 0.4911], ["N", 0.8333, 1.0, 0.4911], ["N", 0.6667, 0.1667, 0.4911], ["N", 0.8333, 0.5, 0.4911], ["N", 0.0, 0.8333, 0.4911], ["N", 1.0, 0.3333, 0.4911], ["Ga", 0.1667, 0.6667, 0.4479], ["Ga", 0.3333, 1.0, 0.4479], ["Ga", 0.1667, 0.1667, 0.4479], ["Ga", 0.3333, 0.5, 0.4479], ["Ga", 0.5, 0.8333, 0.4479], ["Ga", 0.5, 0.3333, 0.4479], ["Ga", 0.6667, 0.6667, 0.4479], ["Ga", 0.8333, 1.0, 0.4479], ["Ga", 0.6667, 0.1667, 0.4479], ["Ga", 0.8333, 0.5, 0.4479], ["Ga", 0.0, 0.8333, 0.4479], ["Ga", 1.0, 0.3333, 0.4479], ["N", 0.0, 0.5, 0.4337], ["N", 0.1667, 0.8333, 0.4337], ["N", 0.0, 0.0, 0.4337], ["N", 0.1667, 0.3333, 0.4337], ["N", 0.3333, 0.6667, 0.4337], ["N", 0.3333, 0.1667, 0.4337], ["N", 0.5, 0.5, 0.4337], ["N", 0.6667, 0.8333, 0.4337], ["N", 0.5, 0.0, 0.4337], ["N", 0.6667, 0.3333, 0.4337], ["N", 0.8333, 0.6667, 0.4337], ["N", 0.8333, 0.1667, 0.4337], ["Ga", 0.0, 0.5, 0.3905], ["Ga", 0.1667, 0.8333, 0.3905], ["Ga", 0.0, 0.0, 0.3905], ["Ga", 0.1667, 0.3333, 0.3905], ["Ga", 0.3333, 0.6667, 0.3905], ["Ga", 0.3333, 0.1667, 0.3905], ["Ga", 0.5, 0.5, 0.3905], ["Ga", 0.6667, 0.8333, 0.3905], ["Ga", 0.5, 0.0, 0.3905], ["Ga", 0.6667, 0.3333, 0.3905], ["Ga", 0.8333, 0.6667, 0.3905], ["Ga", 0.8333, 0.1667, 0.3905], ["N", 0.1667, 0.6667, 0.3763], ["N", 0.3333, 1.0, 0.3763], ["N", 0.1667, 0.1667, 0.3763], ["N", 0.3333, 0.5, 0.3763], ["N", 0.5, 0.8333, 0.3763], ["N", 0.5, 0.3333, 0.3763], ["N", 0.6667, 0.6667, 0.3763], ["N", 0.8333, 1.0, 0.3763], ["N", 0.6667, 0.1667, 0.3763], ["N", 0.8333, 0.5, 0.3763], ["N", 0.0, 0.8333, 0.3763], ["N", 1.0, 0.3333, 0.3763], ["H", 0.3333, 1.0, 0.3538], ["H", 0.1667, 0.1667, 0.3538], ["H", 0.3333, 0.5, 0.3538], ["H", 0.5, 0.8333, 0.3538], ["H", 0.6667, 0.6667, 0.3538], ["H", 0.6667, 0.1667, 0.3538], ["H", 0.8333, 0.5, 0.3538], ["H", 0.0, 0.8333, 0.3538], ["H", 1.0, 0.3333, 0.3538], ["Ga", 0.9948, 0.5025, 0.0039], ["Ga", 0.1691, 0.8325, 0.0066], ["Ga", 0.0017, 0.0011, 0.9993], ["Ga", 0.1636, 0.3376, 0.9984], ["Ga", 0.3313, 0.6632, 0.9972], ["Ga", 0.328, 0.1615, 0.9978], ["Ga", 0.499, 0.5038, 0.9997], ["Ga", 0.6681, 0.8327, 0.001], ["Ga", 0.5026, 0.0007, 0.999], ["Ga", 0.6679, 0.3319, 0.9994], ["Ga", 0.8325, 0.6671, 0.003], ["Ga", 0.8318, 0.1623, 0.9987], ["N", 0.168, 0.6661, 0.0158], ["N", 0.3353, 0.0002, 0.0146], ["N", 0.1656, 0.1706, 0.0131], ["N", 0.331, 0.4999, 0.014], ["N", 0.4977, 0.8302, 0.0125], ["N", 0.4973, 0.3313, 0.0115], ["N", 0.6672, 0.6672, 0.0158], ["N", 0.8344, 0.999, 0.0149], ["N", 0.6677, 0.166, 0.014], ["N", 0.8283, 0.4998, 0.0162], ["N", 0.0022, 0.8336, 0.0146], ["N", 0.9944, 0.3327, 0.0141], ["Ga", 0.1678, 0.6659, 0.0585], ["Ga", 0.3355, 0.0019, 0.0578], ["Ga", 0.1667, 0.1678, 0.0564], ["Ga", 0.3327, 0.5, 0.0567], ["Ga", 0.4992, 0.8325, 0.0563], ["Ga", 0.4997, 0.3332, 0.056], ["Ga", 0.666, 0.6667, 0.058], ["Ga", 0.8336, 0.0002, 0.0573], ["Ga", 0.6676, 0.1667, 0.0568], ["Ga", 0.8321, 0.4993, 0.0584], ["Ga", 0.9994, 0.8339, 0.0582], ["Ga", 0.9991, 0.3318, 0.0571], ["N", 0.0, 0.5, 0.0715], ["N", 0.1667, 0.8333, 0.0715], ["N", 0.0, 0.0, 0.0715], ["N", 0.1667, 0.3333, 0.0715], ["N", 0.3333, 0.6667, 0.0715], ["N", 0.3333, 0.1667, 0.0715], ["N", 0.5, 0.5, 0.0715], ["N", 0.6667, 0.8333, 0.0715], ["N", 0.5, 0.0, 0.0715], ["N", 0.6667, 0.3333, 0.0715], ["N", 0.8333, 0.6667, 0.0715], ["N", 0.8333, 0.1667, 0.0715], ["Ga", 0.0, 0.5, 0.1148], ["Ga", 0.1667, 0.8333, 0.1148], ["Ga", 0.0, 0.0, 0.1148], ["Ga", 0.1667, 0.3333, 0.1148], ["Ga", 0.3333, 0.6667, 0.1148], ["Ga", 0.3333, 0.1667, 0.1148], ["Ga", 0.5, 0.5, 0.1148], ["Ga", 0.6667, 0.8333, 0.1148], ["Ga", 0.5, 0.0, 0.1148], ["Ga", 0.6667, 0.3333, 0.1148], ["Ga", 0.8333, 0.6667, 0.1148], ["Ga", 0.8333, 0.1667, 0.1148], ["N", 0.1667, 0.6667, 0.1289], ["N", 0.3333, 1.0, 0.1289], ["N", 0.1667, 0.1667, 0.1289], ["N", 0.3333, 0.5, 0.1289], ["N", 0.5, 0.8333, 0.1289], ["N", 0.5, 0.3333, 0.1289], ["N", 0.6667, 0.6667, 0.1289], ["N", 0.8333, 1.0, 0.1289], ["N", 0.6667, 0.1667, 0.1289], ["N", 0.8333, 0.5, 0.1289], ["N", 0.0, 0.8333, 0.1289], ["N", 1.0, 0.3333, 0.1289], ["Ga", 0.1667, 0.6667, 0.1722], ["Ga", 0.3333, 1.0, 0.1722], ["Ga", 0.1667, 0.1667, 0.1722], ["Ga", 0.3333, 0.5, 0.1722], ["Ga", 0.5, 0.8333, 0.1722], ["Ga", 0.5, 0.3333, 0.1722], ["Ga", 0.6667, 0.6667, 0.1722], ["Ga", 0.8333, 1.0, 0.1722], ["Ga", 0.6667, 0.1667, 0.1722], ["Ga", 0.8333, 0.5, 0.1722], ["Ga", 0.0, 0.8333, 0.1722], ["Ga", 1.0, 0.3333, 0.1722], ["N", 0.0, 0.5, 0.1863], ["N", 0.1667, 0.8333, 0.1863], ["N", 0.0, 0.0, 0.1863], ["N", 0.1667, 0.3333, 0.1863], ["N", 0.3333, 0.6667, 0.1863], ["N", 0.3333, 0.1667, 0.1863], ["N", 0.5, 0.5, 0.1863], ["N", 0.6667, 0.8333, 0.1863], ["N", 0.5, 0.0, 0.1863], ["N", 0.6667, 0.3333, 0.1863], ["N", 0.8333, 0.6667, 0.1863], ["N", 0.8333, 0.1667, 0.1863], ["Ga", 0.0, 0.5, 0.2296], ["Ga", 0.1667, 0.8333, 0.2296], ["Ga", 0.0, 0.0, 0.2296], ["Ga", 0.1667, 0.3333, 0.2296], ["Ga", 0.3333, 0.6667, 0.2296], ["Ga", 0.3333, 0.1667, 0.2296], ["Ga", 0.5, 0.5, 0.2296], ["Ga", 0.6667, 0.8333, 0.2296], ["Ga", 0.5, 0.0, 0.2296], ["Ga", 0.6667, 0.3333, 0.2296], ["Ga", 0.8333, 0.6667, 0.2296], ["Ga", 0.8333, 0.1667, 0.2296], ["N", 0.1667, 0.6667, 0.2437], ["N", 0.3333, 1.0, 0.2437], ["N", 0.1667, 0.1667, 0.2437], ["N", 0.3333, 0.5, 0.2437], ["N", 0.5, 0.8333, 0.2437], ["N", 0.5, 0.3333, 0.2437], ["N", 0.6667, 0.6667, 0.2437], ["N", 0.8333, 1.0, 0.2437], ["N", 0.6667, 0.1667, 0.2437], ["N", 0.8333, 0.5, 0.2437], ["N", 0.0, 0.8333, 0.2437], ["N", 1.0, 0.3333, 0.2437], ["H", 0.3333, 1.0, 0.2663], ["H", 0.1667, 0.1667, 0.2663], ["H", 0.3333, 0.5, 0.2663], ["H", 0.5, 0.8333, 0.2663], ["H", 0.6667, 0.6667, 0.2663], ["H", 0.6667, 0.1667, 0.2663], ["H", 0.8333, 0.5, 0.2663], ["H", 0.0, 0.8333, 0.2663], ["H", 1.0, 0.3333, 0.2663], ["O", 0.2711, 0.2532, 0.6503], ["Ge", 0.377, 0.8586, 0.6744], ["O", 0.6924, 0.1533, 0.9089], ["O", 0.8837, 0.5538, 0.9074], ["O", 0.7119, 0.4751, 0.7055], ["O", 0.9633, 0.3305, 0.8735], ["O", 0.455, 0.8638, 0.9097], ["O", 0.1718, 0.4335, 0.6618], ["O", 0.3051, 0.3779, 0.706], ["O", 0.6362, 0.1792, 0.7112], ["O", 0.0601, 0.4637, 0.7629], ["O", 0.2312, 0.5083, 0.8505], ["O", 0.6225, 0.8608, 0.7502], ["Ge", 0.2537, 0.0326, 0.9261], ["O", 0.0913, 0.0859, 0.8026], ["Ge", 0.5959, 0.9172, 0.8399], ["O", 0.9905, 0.2862, 0.8136], ["Ge", 0.2186, 0.5989, 0.7491], ["Ge", 0.9788, 0.4892, 0.888], ["O", 0.2265, 0.8516, 0.6614], ["O", 0.1696, 0.2482, 0.8499], ["O", 0.6413, 0.5058, 0.9217], ["O", 0.1595, 0.5914, 0.9074], ["O", 0.4572, 0.2497, 0.6838], ["Ge", 0.8465, 0.9847, 0.6787], ["Ge", 0.7609, 0.9466, 0.7768], ["Ge", 0.7515, 0.1868, 0.6811], ["O", 0.2722, 0.1048, 0.9606], ["O", 0.727, 0.3037, 0.6588], ["O", 0.7145, 0.3465, 0.9601], ["O", 0.7146, 0.021, 0.7019], ["Al", 0.2601, 0.1951, 0.8756], ["Al", 0.5947, 0.4001, 0.8255], ["O", 0.3701, 0.5958, 0.7602], ["O", 0.5778, 0.5792, 0.7681], ["Al", 0.8814, 0.5959, 0.6896], ["O", 0.9783, 0.5688, 0.8539], ["O", 0.5209, 0.2852, 0.748], ["Ge", 0.0433, 0.9233, 0.7162], ["O", 0.4939, 0.5355, 0.6608], ["Al", 0.8559, 0.1962, 0.9218], ["O", 0.9962, 0.7687, 0.699], ["Ge", 0.65, 0.6615, 0.6809], ["O", 0.1422, 0.367, 0.9594], ["Al", 0.2581, 0.2315, 0.817], ["O", 0.7808, 0.6317, 0.6608], ["O", 0.2782, 0.6554, 0.9586], ["Ge", 0.8312, 0.503, 0.9437], ["Ge", 0.7389, 0.774, 0.8755], ["O", 0.2582, 0.7848, 0.8657], ["Ge", 0.5511, 0.4548, 0.8879], ["O", 0.2286, 0.3257, 0.7845], ["Ge", 0.1942, 0.8029, 0.7904], ["O", 0.2011, 0.6654, 0.8076], ["O", 0.5811, 0.6155, 0.8723], ["Ge", 0.336, 0.5315, 0.6843], ["O", 0.5625, 0.2354, 0.8075], ["O", 0.7848, 0.3145, 0.7655], ["O", 0.8731, 0.7766, 0.8556], ["O", 0.6983, 0.8308, 0.9603], ["Al", 0.0143, 0.9193, 0.7875], ["O", 0.7048, 0.9074, 0.8662], ["O", 0.9033, 0.097, 0.7644], ["O", 0.7092, 0.7021, 0.717], ["Ge", 0.6666, 0.6568, 0.9429], ["Ge", 0.0796, 0.344, 0.8461], ["O", 0.6998, 0.8257, 0.6614], ["Al", 0.0422, 0.2104, 0.7869], ["O", 0.9901, 0.5413, 0.6619], ["O", 0.1898, 0.8472, 0.9264], ["O", 0.0817, 0.9199, 0.7535], ["O", 0.9917, 0.0105, 0.6579], ["O", 0.416, 0.8782, 0.7124], ["Ge", 0.286, 0.6791, 0.841], ["O", 0.8235, 0.8241, 0.7835], ["O", 0.9581, 0.3803, 0.9249], ["Ge", 0.0433, 0.4542, 0.688], ["O", 0.8094, 0.1022, 0.6548], ["Ge", 0.1247, 0.5047, 0.9452], ["O", 0.1601, 0.0627, 0.8997], ["O", 0.2059, 0.5576, 0.7095], ["O", 0.3767, 0.3464, 0.8933], ["O", 0.5215, 0.0017, 0.6582], ["Ge", 0.581, 0.9873, 0.7281], ["Al", 0.7529, 0.6343, 0.779], ["Ge", 0.5304, 0.0425, 0.9224], ["O", 0.809, 0.6418, 0.9616], ["O", 0.2077, 0.7512, 0.7539], ["O", 0.9998, 0.5535, 0.9639], ["O", 0.5597, 0.0472, 0.7627], ["Al", 0.9102, 0.6625, 0.8367], ["O", 0.9543, 0.5141, 0.7146], ["Al", 0.3995, 0.4719, 0.7819], ["O", 0.5083, 0.5674, 0.962], ["Ge", 0.2747, 0.7808, 0.9049], ["O", 0.9275, 0.2796, 0.6956], ["O", 0.461, 0.7479, 0.8305], ["Ge", 0.6051, 0.2195, 0.7705], ["Ge", 0.5831, 0.3087, 0.7107], ["O", 0.3601, 0.6955, 0.6603], ["O", 0.6182, 0.3858, 0.8624], ["O", 0.9144, 0.9738, 0.7129], ["Ge", 0.9114, 0.4764, 0.7524], ["O", 0.7488, 0.5565, 0.8139], ["O", 0.3215, 0.9685, 0.7997], ["Ge", 0.8548, 0.9695, 0.9407], ["O", 0.418, 0.0983, 0.9083], ["O", 0.8724, 0.6043, 0.7608], ["Al", 0.561, 0.6809, 0.7385], ["O", 0.5264, 0.0227, 0.8473], ["O", 0.4391, 0.394, 0.8125], ["Al", 0.4273, 0.0771, 0.8283], ["O", 0.4806, 0.6602, 0.7042], ["O", 0.9851, 0.9618, 0.9601], ["O", 0.7029, 0.984, 0.8085], ["O", 0.0342, 0.7859, 0.8069], ["O", 0.3279, 0.1506, 0.8423], ["O", 0.8988, 0.072, 0.9095], ["O", 0.5016, 0.0225, 0.9601], ["Ge", 0.2901, 0.2303, 0.6882], ["O", 0.8337, 0.1197, 0.9591], ["O", 0.7723, 0.79, 0.9146], ["O", 0.2022, 0.0682, 0.7042]]}, "structure_after_r2scan": {"lattice_angstrom": [[9.567, 5.524, 0.0], [-9.567, 5.524, 0.0], [0.0, 0.0, 45.251]], "sites_fractional": [["Ga", 0.9993, 0.5048, 0.6208], ["Ga", 0.1749, 0.8369, 0.6226], ["Ga", 0.9999, 0.9996, 0.6184], ["Ga", 0.1706, 0.3318, 0.6239], ["Ga", 0.334, 0.6663, 0.6189], ["Ga", 0.3255, 0.175, 0.6186], ["Ga", 0.4999, 0.4999, 0.6197], ["Ga", 0.668, 0.8345, 0.6186], ["Ga", 0.5042, 0.0051, 0.6178], ["Ga", 0.6735, 0.3279, 0.6214], ["Ga", 0.8283, 0.6633, 0.6211], ["Ga", 0.8355, 0.1629, 0.616], ["N", 0.1683, 0.6684, 0.6062], ["N", 0.3348, 0.0086, 0.6065], ["N", 0.1583, 0.1656, 0.6029], ["N", 0.3325, 0.4978, 0.6064], ["N", 0.501, 0.8335, 0.6052], ["N", 0.5059, 0.3346, 0.6077], ["N", 0.6659, 0.6668, 0.6056], ["N", 0.832, 0.9948, 0.6036], ["N", 0.6701, 0.1658, 0.6038], ["N", 0.8321, 0.5001, 0.6062], ["N", 0.0019, 0.8287, 0.6081], ["N", 0.0035, 0.3369, 0.6077], ["Ga", 0.1666, 0.6671, 0.5631], ["Ga", 0.3327, 0.0011, 0.563], ["Ga", 0.1652, 0.167, 0.5615], ["Ga", 0.3323, 0.4988, 0.5631], ["Ga", 0.5005, 0.8332, 0.5623], ["Ga", 0.5016, 0.3336, 0.5634], ["Ga", 0.6669, 0.6667, 0.5626], ["Ga", 0.8333, 0.9989, 0.5615], ["Ga", 0.6668, 0.167, 0.5616], ["Ga", 0.8331, 0.5, 0.5631], ["Ga", 0.0006, 0.8323, 0.5638], ["Ga", 0.0023, 0.335, 0.5636], ["N", 0.0, 0.5, 0.5485], ["N", 0.1667, 0.8333, 0.5485], ["N", 0.0, 0.0, 0.5485], ["N", 0.1667, 0.3333, 0.5485], ["N", 0.3333, 0.6667, 0.5485], ["N", 0.3333, 0.1667, 0.5485], ["N", 0.5, 0.5, 0.5485], ["N", 0.6667, 0.8333, 0.5485], ["N", 0.5, 0.0, 0.5485], ["N", 0.6667, 0.3333, 0.5485], ["N", 0.8333, 0.6667, 0.5485], ["N", 0.8333, 0.1667, 0.5485], ["Ga", 0.0, 0.5, 0.5053], ["Ga", 0.1667, 0.8333, 0.5053], ["Ga", 0.0, 0.0, 0.5053], ["Ga", 0.1667, 0.3333, 0.5053], ["Ga", 0.3333, 0.6667, 0.5053], ["Ga", 0.3333, 0.1667, 0.5053], ["Ga", 0.5, 0.5, 0.5053], ["Ga", 0.6667, 0.8333, 0.5053], ["Ga", 0.5, 0.0, 0.5053], ["Ga", 0.6667, 0.3333, 0.5053], ["Ga", 0.8333, 0.6667, 0.5053], ["Ga", 0.8333, 0.1667, 0.5053], ["N", 0.1667, 0.6667, 0.4911], ["N", 0.3333, 1.0, 0.4911], ["N", 0.1667, 0.1667, 0.4911], ["N", 0.3333, 0.5, 0.4911], ["N", 0.5, 0.8333, 0.4911], ["N", 0.5, 0.3333, 0.4911], ["N", 0.6667, 0.6667, 0.4911], ["N", 0.8333, 1.0, 0.4911], ["N", 0.6667, 0.1667, 0.4911], ["N", 0.8333, 0.5, 0.4911], ["N", 0.0, 0.8333, 0.4911], ["N", 1.0, 0.3333, 0.4911], ["Ga", 0.1667, 0.6667, 0.4479], ["Ga", 0.3333, 1.0, 0.4479], ["Ga", 0.1667, 0.1667, 0.4479], ["Ga", 0.3333, 0.5, 0.4479], ["Ga", 0.5, 0.8333, 0.4479], ["Ga", 0.5, 0.3333, 0.4479], ["Ga", 0.6667, 0.6667, 0.4479], ["Ga", 0.8333, 1.0, 0.4479], ["Ga", 0.6667, 0.1667, 0.4479], ["Ga", 0.8333, 0.5, 0.4479], ["Ga", 0.0, 0.8333, 0.4479], ["Ga", 1.0, 0.3333, 0.4479], ["N", 0.0, 0.5, 0.4337], ["N", 0.1667, 0.8333, 0.4337], ["N", 0.0, 0.0, 0.4337], ["N", 0.1667, 0.3333, 0.4337], ["N", 0.3333, 0.6667, 0.4337], ["N", 0.3333, 0.1667, 0.4337], ["N", 0.5, 0.5, 0.4337], ["N", 0.6667, 0.8333, 0.4337], ["N", 0.5, 0.0, 0.4337], ["N", 0.6667, 0.3333, 0.4337], ["N", 0.8333, 0.6667, 0.4337], ["N", 0.8333, 0.1667, 0.4337], ["Ga", 0.0, 0.5, 0.3905], ["Ga", 0.1667, 0.8333, 0.3905], ["Ga", 0.0, 0.0, 0.3905], ["Ga", 0.1667, 0.3333, 0.3905], ["Ga", 0.3333, 0.6667, 0.3905], ["Ga", 0.3333, 0.1667, 0.3905], ["Ga", 0.5, 0.5, 0.3905], ["Ga", 0.6667, 0.8333, 0.3905], ["Ga", 0.5, 0.0, 0.3905], ["Ga", 0.6667, 0.3333, 0.3905], ["Ga", 0.8333, 0.6667, 0.3905], ["Ga", 0.8333, 0.1667, 0.3905], ["N", 0.1667, 0.6667, 0.3763], ["N", 0.3333, 1.0, 0.3763], ["N", 0.1667, 0.1667, 0.3763], ["N", 0.3333, 0.5, 0.3763], ["N", 0.5, 0.8333, 0.3763], ["N", 0.5, 0.3333, 0.3763], ["N", 0.6667, 0.6667, 0.3763], ["N", 0.8333, 1.0, 0.3763], ["N", 0.6667, 0.1667, 0.3763], ["N", 0.8333, 0.5, 0.3763], ["N", 0.0, 0.8333, 0.3763], ["N", 1.0, 0.3333, 0.3763], ["H", 0.3333, 1.0, 0.3538], ["H", 0.1667, 0.1667, 0.3538], ["H", 0.3333, 0.5, 0.3538], ["H", 0.5, 0.8333, 0.3538], ["H", 0.6667, 0.6667, 0.3538], ["H", 0.6667, 0.1667, 0.3538], ["H", 0.8333, 0.5, 0.3538], ["H", 0.0, 0.8333, 0.3538], ["H", 1.0, 0.3333, 0.3538], ["Ga", 0.9955, 0.5024, 0.0037], ["Ga", 0.1687, 0.832, 0.0059], ["Ga", 0.0022, 0.0013, 0.9997], ["Ga", 0.1647, 0.3379, 0.9984], ["Ga", 0.3318, 0.6639, 0.9973], ["Ga", 0.3291, 0.163, 0.9976], ["Ga", 0.4993, 0.5045, 0.9996], ["Ga", 0.6691, 0.8334, 0.0013], ["Ga", 0.5029, 0.0015, 0.999], ["Ga", 0.6681, 0.3315, 0.9994], ["Ga", 0.8327, 0.6667, 0.0033], ["Ga", 0.833, 0.1625, 0.999], ["N", 0.168, 0.6663, 0.0157], ["N", 0.3348, 0.0005, 0.0141], ["N", 0.1665, 0.1708, 0.0131], ["N", 0.3319, 0.5007, 0.014], ["N", 0.4987, 0.8313, 0.0124], ["N", 0.4983, 0.3324, 0.0116], ["N", 0.6677, 0.6676, 0.0158], ["N", 0.8353, 0.9993, 0.0151], ["N", 0.6685, 0.1662, 0.014], ["N", 0.829, 0.4997, 0.0161], ["N", 0.0022, 0.8335, 0.0146], ["N", 0.9954, 0.3332, 0.0141], ["Ga", 0.1678, 0.666, 0.0584], ["Ga", 0.3352, 0.0019, 0.0576], ["Ga", 0.1669, 0.1681, 0.0564], ["Ga", 0.3328, 0.5001, 0.0568], ["Ga", 0.4992, 0.8327, 0.0564], ["Ga", 0.4998, 0.3334, 0.056], ["Ga", 0.666, 0.6667, 0.0581], ["Ga", 0.8336, 0.0003, 0.0574], ["Ga", 0.6677, 0.1669, 0.0569], ["Ga", 0.8321, 0.4993, 0.0584], ["Ga", 0.9996, 0.8339, 0.0582], ["Ga", 0.9992, 0.332, 0.0571], ["N", 0.0, 0.5, 0.0715], ["N", 0.1667, 0.8333, 0.0715], ["N", 0.0, 0.0, 0.0715], ["N", 0.1667, 0.3333, 0.0715], ["N", 0.3333, 0.6667, 0.0715], ["N", 0.3333, 0.1667, 0.0715], ["N", 0.5, 0.5, 0.0715], ["N", 0.6667, 0.8333, 0.0715], ["N", 0.5, 0.0, 0.0715], ["N", 0.6667, 0.3333, 0.0715], ["N", 0.8333, 0.6667, 0.0715], ["N", 0.8333, 0.1667, 0.0715], ["Ga", 0.0, 0.5, 0.1148], ["Ga", 0.1667, 0.8333, 0.1148], ["Ga", 0.0, 0.0, 0.1148], ["Ga", 0.1667, 0.3333, 0.1148], ["Ga", 0.3333, 0.6667, 0.1148], ["Ga", 0.3333, 0.1667, 0.1148], ["Ga", 0.5, 0.5, 0.1148], ["Ga", 0.6667, 0.8333, 0.1148], ["Ga", 0.5, 0.0, 0.1148], ["Ga", 0.6667, 0.3333, 0.1148], ["Ga", 0.8333, 0.6667, 0.1148], ["Ga", 0.8333, 0.1667, 0.1148], ["N", 0.1667, 0.6667, 0.1289], ["N", 0.3333, 1.0, 0.1289], ["N", 0.1667, 0.1667, 0.1289], ["N", 0.3333, 0.5, 0.1289], ["N", 0.5, 0.8333, 0.1289], ["N", 0.5, 0.3333, 0.1289], ["N", 0.6667, 0.6667, 0.1289], ["N", 0.8333, 1.0, 0.1289], ["N", 0.6667, 0.1667, 0.1289], ["N", 0.8333, 0.5, 0.1289], ["N", 0.0, 0.8333, 0.1289], ["N", 1.0, 0.3333, 0.1289], ["Ga", 0.1667, 0.6667, 0.1722], ["Ga", 0.3333, 1.0, 0.1722], ["Ga", 0.1667, 0.1667, 0.1722], ["Ga", 0.3333, 0.5, 0.1722], ["Ga", 0.5, 0.8333, 0.1722], ["Ga", 0.5, 0.3333, 0.1722], ["Ga", 0.6667, 0.6667, 0.1722], ["Ga", 0.8333, 1.0, 0.1722], ["Ga", 0.6667, 0.1667, 0.1722], ["Ga", 0.8333, 0.5, 0.1722], ["Ga", 0.0, 0.8333, 0.1722], ["Ga", 1.0, 0.3333, 0.1722], ["N", 0.0, 0.5, 0.1863], ["N", 0.1667, 0.8333, 0.1863], ["N", 0.0, 0.0, 0.1863], ["N", 0.1667, 0.3333, 0.1863], ["N", 0.3333, 0.6667, 0.1863], ["N", 0.3333, 0.1667, 0.1863], ["N", 0.5, 0.5, 0.1863], ["N", 0.6667, 0.8333, 0.1863], ["N", 0.5, 0.0, 0.1863], ["N", 0.6667, 0.3333, 0.1863], ["N", 0.8333, 0.6667, 0.1863], ["N", 0.8333, 0.1667, 0.1863], ["Ga", 0.0, 0.5, 0.2296], ["Ga", 0.1667, 0.8333, 0.2296], ["Ga", 0.0, 0.0, 0.2296], ["Ga", 0.1667, 0.3333, 0.2296], ["Ga", 0.3333, 0.6667, 0.2296], ["Ga", 0.3333, 0.1667, 0.2296], ["Ga", 0.5, 0.5, 0.2296], ["Ga", 0.6667, 0.8333, 0.2296], ["Ga", 0.5, 0.0, 0.2296], ["Ga", 0.6667, 0.3333, 0.2296], ["Ga", 0.8333, 0.6667, 0.2296], ["Ga", 0.8333, 0.1667, 0.2296], ["N", 0.1667, 0.6667, 0.2437], ["N", 0.3333, 1.0, 0.2437], ["N", 0.1667, 0.1667, 0.2437], ["N", 0.3333, 0.5, 0.2437], ["N", 0.5, 0.8333, 0.2437], ["N", 0.5, 0.3333, 0.2437], ["N", 0.6667, 0.6667, 0.2437], ["N", 0.8333, 1.0, 0.2437], ["N", 0.6667, 0.1667, 0.2437], ["N", 0.8333, 0.5, 0.2437], ["N", 0.0, 0.8333, 0.2437], ["N", 1.0, 0.3333, 0.2437], ["H", 0.3333, 1.0, 0.2663], ["H", 0.1667, 0.1667, 0.2663], ["H", 0.3333, 0.5, 0.2663], ["H", 0.5, 0.8333, 0.2663], ["H", 0.6667, 0.6667, 0.2663], ["H", 0.6667, 0.1667, 0.2663], ["H", 0.8333, 0.5, 0.2663], ["H", 0.0, 0.8333, 0.2663], ["H", 1.0, 0.3333, 0.2663], ["O", 0.2729, 0.2558, 0.6506], ["Ge", 0.3824, 0.8612, 0.6745], ["O", 0.6969, 0.1551, 0.9094], ["O", 0.8812, 0.5489, 0.9072], ["O", 0.7402, 0.4683, 0.7096], ["O", 0.9634, 0.3354, 0.8715], ["O", 0.4578, 0.8651, 0.9107], ["O", 0.171, 0.4362, 0.6623], ["O", 0.3076, 0.3854, 0.7063], ["O", 0.6276, 0.1736, 0.7101], ["O", 0.0648, 0.4722, 0.7621], ["O", 0.2358, 0.5149, 0.8515], ["O", 0.6302, 0.8657, 0.7496], ["Ge", 0.2603, 0.0419, 0.926], ["O", 0.0982, 0.0928, 0.8016], ["Ge", 0.6007, 0.9224, 0.8404], ["O", 0.0009, 0.2965, 0.8125], ["Ge", 0.225, 0.6066, 0.749], ["Ge", 0.9825, 0.492, 0.8878], ["O", 0.2326, 0.8556, 0.6616], ["O", 0.1757, 0.2554, 0.8491], ["O", 0.6435, 0.5087, 0.9218], ["O", 0.1614, 0.5974, 0.9075], ["O", 0.47, 0.2751, 0.6841], ["Ge", 0.8528, 0.9928, 0.6789], ["Ge", 0.7663, 0.9527, 0.7767], ["Ge", 0.7574, 0.1961, 0.6818], ["O", 0.2856, 0.1268, 0.9591], ["O", 0.7255, 0.305, 0.6587], ["O", 0.713, 0.3461, 0.9599], ["O", 0.7228, 0.0297, 0.7019], ["Al", 0.264, 0.2006, 0.875], ["Al", 0.6009, 0.4066, 0.8255], ["O", 0.3767, 0.6011, 0.7597], ["O", 0.5847, 0.5855, 0.7683], ["Al", 0.8882, 0.6068, 0.6899], ["O", 0.9855, 0.5791, 0.8545], ["O", 0.524, 0.2877, 0.7485], ["Ge", 0.0513, 0.9338, 0.7156], ["O", 0.4934, 0.5411, 0.6602], ["Al", 0.8595, 0.197, 0.9225], ["O", 0.9982, 0.7844, 0.696], ["Ge", 0.6492, 0.6679, 0.6807], ["O", 0.145, 0.3686, 0.9595], ["Al", 0.2643, 0.2376, 0.8163], ["O", 0.7745, 0.6256, 0.6616], ["O", 0.2776, 0.6563, 0.9588], ["Ge", 0.829, 0.5028, 0.9436], ["Ge", 0.7429, 0.779, 0.8757], ["O", 0.2639, 0.7937, 0.8665], ["Ge", 0.554, 0.4591, 0.8879], ["O", 0.2364, 0.3323, 0.7836], ["Ge", 0.2021, 0.8095, 0.7911], ["O", 0.2059, 0.6714, 0.8087], ["O", 0.5845, 0.6208, 0.8728], ["Ge", 0.3395, 0.5375, 0.684], ["O", 0.5709, 0.2427, 0.8075], ["O", 0.7915, 0.3236, 0.7637], ["O", 0.8762, 0.7822, 0.8555], ["O", 0.7047, 0.8327, 0.9607], ["Al", 0.021, 0.9255, 0.7869], ["O", 0.7079, 0.9124, 0.8671], ["O", 0.9069, 0.1044, 0.7644], ["O", 0.7105, 0.6935, 0.7169], ["Ge", 0.6694, 0.66, 0.943], ["Ge", 0.0856, 0.3514, 0.8455], ["O", 0.7053, 0.8331, 0.6613], ["Al", 0.0497, 0.2181, 0.7858], ["O", 0.9913, 0.547, 0.6614], ["O", 0.1956, 0.856, 0.9275], ["O", 0.0855, 0.9239, 0.7528], ["O", 0.9964, 0.0148, 0.6581], ["O", 0.4219, 0.8789, 0.7125], ["Ge", 0.2902, 0.6859, 0.8421], ["O", 0.8301, 0.8309, 0.7835], ["O", 0.9659, 0.3803, 0.9236], ["Ge", 0.0506, 0.4682, 0.6882], ["O", 0.8295, 0.1218, 0.6561], ["Ge", 0.1261, 0.5052, 0.9449], ["O", 0.1652, 0.068, 0.8991], ["O", 0.2169, 0.5668, 0.7094], ["O", 0.3798, 0.3509, 0.8932], ["O", 0.5277, 0.0015, 0.6579], ["Ge", 0.5866, 0.9928, 0.7278], ["Al", 0.7598, 0.6417, 0.7794], ["Ge", 0.5341, 0.0454, 0.9226], ["O", 0.8104, 0.6427, 0.9617], ["O", 0.2221, 0.7624, 0.7548], ["O", 0.9976, 0.5492, 0.9634], ["O", 0.5717, 0.054, 0.763], ["Al", 0.917, 0.6705, 0.8368], ["O", 0.9876, 0.553, 0.715], ["Al", 0.4065, 0.4786, 0.7818], ["O", 0.5109, 0.5703, 0.962], ["Ge", 0.2776, 0.7865, 0.9058], ["O", 0.9249, 0.3002, 0.6992], ["O", 0.4651, 0.7533, 0.8317], ["Ge", 0.6134, 0.2256, 0.7706], ["Ge", 0.5899, 0.3137, 0.7116], ["O", 0.3625, 0.6973, 0.6602], ["O", 0.6215, 0.3906, 0.8624], ["O", 0.9203, 0.982, 0.7132], ["Ge", 0.9169, 0.487, 0.7504], ["O", 0.7547, 0.5639, 0.8143], ["O", 0.3291, 0.9756, 0.8002], ["Ge", 0.8605, 0.9712, 0.9407], ["O", 0.4227, 0.1004, 0.9076], ["O", 0.8823, 0.6142, 0.7621], ["Al", 0.5662, 0.6846, 0.7384], ["O", 0.5346, 0.0309, 0.8473], ["O", 0.4455, 0.4006, 0.8123], ["Al", 0.4344, 0.0847, 0.8286], ["O", 0.4895, 0.6666, 0.7035], ["O", 0.9927, 0.9672, 0.9602], ["O", 0.7083, 0.9844, 0.809], ["O", 0.0424, 0.7954, 0.8073], ["O", 0.3337, 0.1577, 0.8419], ["O", 0.9045, 0.0752, 0.9097], ["O", 0.5022, 0.0278, 0.9602], ["Ge", 0.2973, 0.2407, 0.6884], ["O", 0.8374, 0.1207, 0.9595], ["O", 0.7781, 0.7933, 0.9148], ["O", 0.2136, 0.0798, 0.705]]}, "definitions": "The barrier for holes is the channel's valence edge less the insulator's, and that for electrons is the insulator's conduction edge less the channel's. By our own rule, the glass's valence edge passes over one filled level for every 20 anions, which in oxides usually puts it 0.2 to 0.7 eV under the highest, and with nitrogen can put it further. Its conduction edge passes over up to as many empty levels that are spread over fewer than ten atoms.", "run_times": ["r²SCAN and HSE06 on the channel's crystal (4 atoms): 11 s on 16 vCPUs (Intel Xeon).", "melt, quench and vibrations of the glass with PET-MAD, 6 runs (114 atoms): 1,152 to 2,386 s each on 4 vCPUs (AMD EPYC, Intel Xeon).", "r²SCAN relaxation of the glass in the DFT code, 6 runs (114 atoms): 178 to 1,010 s each on 16 vCPUs (Intel Xeon).", "levels of the glass in the DFT code, once with HSE06 and twice with dielectric-dependent PBE0, 6 runs (114 atoms): 486 to 1,150 s each on 16 vCPUs (AMD EPYC, Intel Xeon).", "melt and quench of the insulator on the channel with PET-MAD, 10 runs (291 atoms): 1,001 to 6,511 s each on 16 vCPUs (AMD EPYC, Intel Xeon).", "r²SCAN relaxation of the stack in the DFT code, 10 runs (381 atoms): 354 to 952 s each on 16 vCPUs (AMD EPYC, Intel Xeon)."]}